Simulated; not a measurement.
{"material": "amorphous SiO₂/largely crystalline HfO₂ with an oxide layer of 50% Ga and 50% In, at 10.9×10¹⁴ cations/cm²", "family": "thinner and thicker dipole layers between amorphous silica and largely crystalline hafnia", "design": {"dopant": "In", "codopant": "Ga", "share": 50, "cations": 12}, "added_cations_1e14_per_cm2": {"Ga": 5.44, "In": 5.44}, "method": "Learned potentials made this structure. NEP89 quenched the two films, and PET-MAD relaxed them, and then, with every mass set to 25 u, melted the middle of the stack at 5000 K, held it at 3200 K for 4.5 ps, cooled it to 1400 K in 9 ps and then to 100 K, and relaxed it. r²SCAN at 500 eV (PAW, Γ point, dipole correction) then relaxed it for up to 12 steps, towards 0.12 eV/Å. Atoms tagged 0 stayed where the potentials put them, and those tagged 2 moved as one body. The undoped stacks' and crystalline oxides' values were calculated beforehand in the DFT code, with the same PAW files. A threshold shift is the vacuum step of a blank, which is the same stack with a layer of HfO₂, less this stack's. The blank's layer has as many cations as this one. What HSE06 adds to the blank is taken from a blank with eight. No cell was tested for whether bonds still join the silica to the hafnia.", "check_against_measurements": "At this dose the method failed its check. With La, Al and Y, mean shifts from the blank were 0.37 V off, where predicting no shift gives 0.29, though the three came out in the measured order. From the stack with no layer, which wasn't the check's zero, they were 0.20 V off. The measured values were interpolated or scaled from other doses, and the other elements and quantities are unchecked at this one. No measured shift was compared for Ga. No measured shift was compared for In.", "limits": "There is no silicon channel, gate metal or fixed charge, and the layer was put at the interface by hand. The potentials have no explicit long-range electrostatics. PET-MAD's energies favour large dipoles more than r²SCAN's do, so it probably exaggerates differences between layers. The slab's free faces can set its gap. The melt's height is fixed by an assumed volume for each oxide, which the added thickness mostly repeats.", "note": "This is one small glass. Its step scatters from glass to glass by 0.6 to 1.2 V, depending on the layer, so only the mean of many is a prediction. A state's shares are as the DFT code divides it among the atoms, and another division would give other shares.", "zero_of_the_shifts": "The blank only adds HfO₂ to HfO₂, which should shift nothing, yet its vacuum step lies 0.41 ± 0.05 V from that of the stack with no layer, for an unknown cause. So the zero of these shifts is unsure by about that much, and those from the blank were mostly more negative than the measured ones. This layer's mean shift is negative from the blank and positive from the stack with no layer, so the calculation doesn't show which way it moves a threshold.", "threshold_shift_of_all_cells_V": {"mean": -0.045, "standard_error": 0.074, "cells": 126, "mean_from_the_stack_with_no_layer": 0.359}, "r2SCAN": {"vacuum_step_hafnia_less_silica_eV": -2.212, "slab_gap_eV": 2.146, "highest_filled_state_shares": {"O": 0.94, "Si": 0.01, "Hf": 0.0, "In": 0.02, "Ga": 0.03}, "lowest_empty_state_shares": {"O": 0.45, "Si": 0.02, "Hf": 0.01, "In": 0.49, "Ga": 0.04}, "threshold_shift_V": 0.409, "largest_force_left_eV_per_angstrom": 0.057, "dopants": {"Ga": {"effective_coordination_number": 4.26, "oxygen_bond_angstrom": 1.894, "share_of_its_oxygens_on_Si": 0.38, "share_of_its_oxygens_on_Hf": 0.43}, "In": {"effective_coordination_number": 4.72, "oxygen_bond_angstrom": 2.117, "share_of_its_oxygens_on_Si": 0.33, "share_of_its_oxygens_on_Hf": 0.42}}, "Si_O_Si_bridges": 41, "oxygens_on_one_Si": 15, "O_O_bonds": 0}, "structure_from_the_learned_potentials": {"cell_angstrom": [10.5, 10.5, 30.0], "elements": "O O Si O O O O O O Si Si O Si Si Si O O O Si O O O Si O O O Si Si O O Si O O O Si O Si O O Si O O O O O Si O Si O Si Si O O Si Si Si O O O O O Si O O O O Si Si O O O O Hf Hf O Hf O O Hf O Hf O O Hf Hf O Hf O Hf O O O O O O Hf O O O O O Hf O Hf O O Hf Hf O O Hf O O O O O O O O O Hf O O O O Hf O O Hf Hf Hf O O Hf O Hf Hf O O O O O Hf O O In O O O Ga O O In O In O Ga In In O O O O Ga O O In O O Ga Ga O Ga O", "tags": "100001000111110101000100000111101001000111011101100111001001000100101010111212121111222121222211111122111121212122212122121122121111222222221122111111111111111111111111111111", "positions_angstrom": [[5.298, 4.456, 10.231], [2.27, 1.735, 8.422], [4.449, 5.534, 6.224], [8.019, 7.15, 5.232], [8.524, 3.012, 6.456], [10.165, 5.155, 10.481], [5.318, 6.712, 5.483], [0.569, 9.319, 8.672], [6.514, 10.289, 7.722], [2.994, 0.806, 9.568], [2.85, 7.108, 11.802], [5.733, 8.592, 9.635], [7.856, 3.355, 17.266], [1.957, 1.53, 16.292], [6.81, 8.898, 8.539], [8.559, 0.805, 12.132], [5.598, 1.404, 5.859], [8.327, 9.045, 9.165], [6.651, 0.181, 6.124], [6.735, 7.722, 7.43], [9.37, 0.597, 7.875], [4.084, 0.26, 12.886], [8.494, 4.187, 7.569], [1.124, 5.967, 8.347], [9.398, 8.479, 6.923], [2.342, 7.92, 7.201], [1.857, 1.486, 6.834], [9.59, 3.618, 10.25], [4.478, 1.006, 10.218], [3.737, 5.711, 12.07], [7.73, 2.175, 12.125], [7.057, 4.287, 8.269], [5.718, 4.598, 13.034], [2.818, 5.676, 6.13], [5.484, 4.293, 8.614], [5.051, 2.952, 15.027], [4.62, 2.615, 6.357], [8.17, 0.663, 5.687], [8.886, 5.684, 7.153], [5.595, 8.209, 11.176], [9.496, 3.051, 17.474], [6.128, 6.67, 11.393], [1.88, 10.378, 6.602], [3.982, 8.187, 11.405], [0.116, 2.643, 10.989], [1.179, 5.446, 9.893], [4.791, 5.529, 7.82], [1.742, 2.811, 11.315], [6.118, 1.843, 12.104], [1.972, 9.331, 7.836], [1.638, 6.504, 6.881], [8.14, 3.203, 10.894], [7.534, 3.802, 18.809], [5.297, 5.319, 11.611], [9.27, 1.555, 6.552], [6.573, 7.714, 5.81], [1.834, 6.724, 10.624], [0.367, 1.914, 6.275], [4.869, 4.063, 5.624], [8.015, 2.934, 13.551], [4.868, 2.918, 7.958], [9.285, 6.987, 6.27], [3.149, 9.836, 8.827], [0.724, 0.72, 16.989], [9.59, 3.572, 8.597], [6.321, 9.27, 5.337], [4.579, 1.396, 11.806], [9.541, 9.507, 8.179], [9.535, 8.355, 17.121], [3.066, 2.214, 6.037], [2.052, 4.099, 10.269], [0.346, 6.641, 5.879], [4.782, 4.465, 20.658], [8.264, 4.709, 20.599], [9.83, 8.673, 20.391], [3.05, 0.846, 23.231], [6.528, 0.612, 21.118], [8.299, 9.938, 22.752], [4.794, 9.743, 20.605], [6.548, 7.533, 24.766], [10.231, 1.695, 19.151], [8.328, 0.866, 19.178], [10.066, 5.732, 21.134], [6.471, 1.992, 19.489], [10.049, 6.094, 23.242], [3.045, 4.72, 24.716], [8.302, 3.429, 24.339], [4.77, 3.111, 19.142], [4.8, 8.681, 24.336], [1.418, 8.238, 19.039], [1.3, 7.21, 22.95], [4.798, 1.964, 22.946], [4.8, 7.212, 22.948], [3.047, 9.97, 24.699], [6.728, 8.674, 20.394], [8.333, 9.961, 20.69], [9.88, 3.287, 20.377], [4.887, 0.627, 19.14], [7.419, 8.694, 14.531], [3.994, 8.517, 14.76], [10.048, 7.532, 24.765], [3.049, 6.093, 23.242], [6.72, 2.112, 17.273], [1.177, 4.444, 20.606], [0.404, 5.564, 16.154], [3.206, 0.599, 21.105], [6.548, 6.096, 23.239], [3.135, 1.856, 19.439], [10.053, 2.279, 24.759], [8.783, 10.464, 15.885], [8.299, 8.684, 24.337], [3.326, 1.701, 17.24], [8.304, 4.688, 22.759], [1.303, 1.964, 22.94], [1.295, 9.935, 22.752], [6.565, 3.346, 20.997], [6.552, 9.976, 24.708], [1.422, 0.566, 19.358], [4.805, 9.936, 22.753], [10.054, 4.722, 24.717], [1.27, 9.561, 20.636], [3.049, 2.276, 24.766], [6.547, 5.902, 21.075], [3.261, 6.935, 17.236], [4.795, 4.686, 22.76], [4.799, 3.429, 24.341], [6.612, 7.962, 17.307], [6.55, 4.722, 24.71], [3.054, 7.11, 19.33], [6.438, 7.101, 19.195], [2.283, 9.482, 14.033], [2.895, 5.825, 20.969], [8.298, 7.213, 22.948], [10.051, 0.844, 23.233], [6.549, 2.282, 24.762], [1.3, 8.679, 24.337], [6.549, 0.847, 23.234], [3.052, 7.53, 24.768], [10.049, 9.974, 24.707], [8.301, 1.964, 22.946], [10.085, 0.621, 21.083], [2.946, 3.322, 20.854], [1.302, 3.428, 24.338], [1.3, 4.684, 22.757], [7.553, 4.281, 15.991], [4.601, 8.582, 16.766], [1.997, 7.787, 12.964], [1.575, 8.504, 15.749], [4.613, 8.437, 18.933], [6.68, 3.723, 14.455], [2.564, 5.406, 14.665], [1.423, 3.078, 16.034], [10.095, 7.232, 18.806], [6.365, 9.23, 12.103], [3.68, 3.968, 13.672], [3.088, 8.555, 20.883], [0.633, 4.173, 17.452], [5.577, 9.615, 13.941], [8.771, 10.153, 13.741], [1.388, 3.037, 18.82], [3.639, 2.758, 11.964], [8.284, 6.263, 19.142], [2.482, 0.8, 14.983], [2.036, 6.708, 15.897], [2.07, 1.218, 10.864], [5.445, 10.42, 15.982], [0.734, 4.359, 14.477], [1.575, 3.392, 12.939], [4.834, 5.87, 19.195], [7.881, 8.881, 16.328], [0.038, 9.674, 16.127], [1.018, 5.546, 18.812], [5.07, 1.657, 16.385], [0.27, 9.873, 14.151]]}, "structure_after_r2SCAN": {"cell_angstrom": [10.5, 10.5, 30.0], "elements": "O O Si O O O O O O Si Si O Si Si Si O O O Si O O O Si O O O Si Si O O Si O O O Si O Si O O Si O O O O O Si O Si O Si Si O O Si Si Si O O O O O Si O O O O Si Si O O O O Hf Hf O Hf O O Hf O Hf O O Hf Hf O Hf O Hf O O O O O O Hf O O O O O Hf O Hf O O Hf Hf O O Hf O O O O O O O O O Hf O O O O Hf O O Hf Hf Hf O O Hf O Hf Hf O O O O O Hf O O In O O O Ga O O In O In O Ga In In O O O O Ga O O In O O Ga Ga O Ga O", "tags": "100001000111110101000100000111101001000111011101100111001001000100101010111212121111222121222211111122111121212122212122121122121111222222221122111111111111111111111111111111", "positions_angstrom": [[5.299, 4.499, 10.221], [2.27, 1.735, 8.422], [4.449, 5.534, 6.224], [8.019, 7.15, 5.232], [8.524, 3.012, 6.456], [10.178, 5.183, 10.484], [5.318, 6.712, 5.483], [0.569, 9.319, 8.672], [6.514, 10.289, 7.722], [2.991, 0.81, 9.557], [2.834, 7.189, 11.778], [5.682, 8.623, 9.588], [7.789, 3.562, 17.119], [1.874, 1.72, 16.128], [6.81, 8.898, 8.539], [8.518, 0.864, 11.986], [5.598, 1.404, 5.859], [8.324, 9.038, 9.167], [6.651, 0.181, 6.124], [6.735, 7.722, 7.43], [9.37, 0.597, 7.875], [4.053, 0.337, 12.816], [8.494, 4.187, 7.569], [1.124, 5.967, 8.347], [9.398, 8.479, 6.923], [2.342, 7.92, 7.201], [1.857, 1.486, 6.834], [9.601, 3.65, 10.239], [4.479, 1.06, 10.174], [3.743, 5.801, 12.023], [7.705, 2.237, 12.071], [7.057, 4.287, 8.269], [5.722, 4.694, 12.97], [2.818, 5.676, 6.13], [5.484, 4.293, 8.614], [5.013, 3.076, 14.923], [4.62, 2.615, 6.357], [8.17, 0.663, 5.687], [8.886, 5.684, 7.153], [5.574, 8.29, 11.137], [9.427, 3.266, 17.325], [6.128, 6.762, 11.355], [1.88, 10.378, 6.602], [3.967, 8.274, 11.401], [0.134, 2.669, 10.962], [1.186, 5.476, 9.888], [4.791, 5.529, 7.82], [1.764, 2.851, 11.283], [6.088, 1.93, 12.067], [1.972, 9.331, 7.836], [1.638, 6.504, 6.881], [8.142, 3.3, 10.891], [7.462, 4.03, 18.653], [5.302, 5.409, 11.561], [9.27, 1.555, 6.552], [6.573, 7.714, 5.81], [1.822, 6.77, 10.612], [0.367, 1.914, 6.275], [4.869, 4.063, 5.624], [7.989, 2.941, 13.525], [4.868, 2.918, 7.958], [9.285, 6.987, 6.27], [3.149, 9.836, 8.827], [0.644, 0.917, 16.834], [9.59, 3.572, 8.597], [6.321, 9.27, 5.337], [4.559, 1.478, 11.75], [9.541, 9.507, 8.179], [9.504, 8.527, 16.984], [3.066, 2.214, 6.037], [2.065, 4.132, 10.23], [0.346, 6.641, 5.879], [4.699, 4.694, 20.501], [8.182, 4.942, 20.438], [9.74, 8.926, 20.234], [2.959, 1.104, 23.067], [6.442, 0.867, 20.958], [8.208, 10.196, 22.588], [4.713, 9.993, 20.446], [6.457, 7.791, 24.602], [10.145, 1.926, 18.985], [8.247, 1.098, 19.015], [9.986, 5.992, 20.962], [6.388, 2.227, 19.326], [9.958, 6.352, 23.078], [2.954, 4.978, 24.552], [8.212, 3.687, 24.175], [4.689, 3.346, 18.987], [4.71, 8.939, 24.172], [1.333, 8.47, 18.912], [1.21, 7.468, 22.786], [4.707, 2.222, 22.782], [4.709, 7.47, 22.784], [2.956, 10.228, 24.535], [6.646, 8.925, 20.249], [8.246, 10.21, 20.532], [9.799, 3.536, 20.216], [4.81, 0.859, 18.966], [7.385, 8.774, 14.414], [3.958, 8.642, 14.648], [9.957, 7.79, 24.601], [2.958, 6.351, 23.078], [6.658, 2.318, 17.134], [1.094, 4.685, 20.447], [0.354, 5.778, 15.988], [3.129, 0.854, 20.939], [6.458, 6.354, 23.076], [3.048, 2.097, 19.272], [9.962, 2.537, 24.595], [8.736, 10.6, 15.696], [8.208, 8.942, 24.173], [3.239, 1.882, 17.088], [8.213, 4.946, 22.596], [1.212, 2.222, 22.776], [1.204, 10.193, 22.588], [6.483, 3.59, 20.838], [6.461, 10.234, 24.544], [1.337, 0.803, 19.212], [4.714, 10.194, 22.589], [9.963, 4.98, 24.553], [1.189, 9.806, 20.484], [2.958, 2.534, 24.602], [6.466, 6.147, 20.925], [3.196, 7.121, 17.118], [4.704, 4.944, 22.596], [4.708, 3.687, 24.177], [6.556, 8.163, 17.187], [6.459, 4.98, 24.546], [2.966, 7.347, 19.19], [6.358, 7.332, 19.07], [2.262, 9.645, 13.897], [2.795, 6.074, 20.822], [8.207, 7.47, 22.784], [9.96, 1.102, 23.069], [6.458, 2.54, 24.598], [1.209, 8.937, 24.173], [6.458, 1.105, 23.07], [2.961, 7.788, 24.604], [9.958, 10.232, 24.544], [8.21, 2.221, 22.782], [9.99, 0.874, 20.927], [2.858, 3.567, 20.689], [1.211, 3.686, 24.174], [1.209, 4.942, 22.593], [7.494, 4.491, 15.849], [4.538, 8.758, 16.643], [1.968, 7.874, 12.928], [1.581, 8.726, 15.667], [4.533, 8.67, 18.795], [6.657, 3.82, 14.352], [2.546, 5.579, 14.55], [1.349, 3.271, 15.892], [10.019, 7.44, 18.692], [6.354, 9.344, 12.018], [3.65, 4.085, 13.601], [3.012, 8.808, 20.739], [0.569, 4.394, 17.287], [5.56, 9.722, 13.855], [8.742, 10.205, 13.578], [1.309, 3.265, 18.66], [3.61, 2.827, 11.912], [8.194, 6.488, 18.996], [2.398, 0.989, 14.82], [2.007, 6.911, 15.741], [2.077, 1.23, 10.864], [5.391, 10.578, 15.868], [0.702, 4.557, 14.326], [1.57, 3.49, 12.877], [4.757, 6.104, 19.062], [7.86, 9.014, 16.194], [0.002, 9.847, 15.976], [0.941, 5.767, 18.653], [4.998, 1.804, 16.275], [0.239, 9.958, 13.993]]}, "run_times": ["melt and quench of 2 cells with the learned potential PET-MAD, 64 runs (174 atoms): 2,272 to 5,808 s each on 4 vCPUs (AMD EPYC, Intel Xeon).", "r²SCAN relaxation, 127 runs (174 atoms): 98 to 1,355 s each on 16 vCPUs (AMD EPYC, Intel Xeon).", "HSE06 single point, 4 runs (174 atoms): 565 to 763 s each on 16 vCPUs (AMD EPYC)."]}